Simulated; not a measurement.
{"formula": "SrRu2P2", "space_group": "I4/mmm", "property": "dilute substitutional solute", "of": {"solute": "Al"}, "method": {"name": "r²SCAN supercell, relaxed in a fixed cell and corrected for its strain", "program": "dft", "known_error": "In pure non-magnetic metals, plain r²SCAN missed 22 measured heats of solution by 0.13 eV on average and up to 0.5, 32 changes of volume by 0.6 Å³ and up to 3.8, with transition metals' the worst, and 18 bindings with a vacancy by 0.07 eV and up to 0.2, and all three heats at saturation were 0.3 to 0.7 eV too high; no compound was checked."}, "notes": ["One atom of Al took the place of one of P or Ru or Sr in a supercell of 60 atoms that repeats every 11.3 Å, and the atoms were relaxed in the fixed cell. Each of three unlike sites was calculated."], "caution": "Some of these results are doubtful; see the notes after them.", "structure": {"cell": {"a": 4.032, "c": 11.32}, "sites": [["Sr", "2a", 0, 0, 0], ["Ru", "4d", 0, 0.5, 0.25], ["P", "4e", 0, 0, 0.3497]], "relaxed_in": "r²SCAN", "starting_structure": "a calculated one from the Materials Project"}, "values": {"replaces": "P", "heat_of_solution_from_its_element_eV": -0.86, "chemical_potential_of_the_replaced_atom_for_that_heat_from_its_element_eV": -2.35, "heat_of_solution_at_saturation_eV": 0.56, "change_of_volume_Å3_per_solute_atom": 3.0}, "ground_state": {"method": "r²SCAN", "program": "dft", "energy_above_hull_meV_per_atom": 0, "magnetic_order": "none"}, "notes_on_the_results": {"notes": ["Its heat of solution on P is −0.86 eV, counted from fcc Al (space group Fm-3m), so dissolving it gives off heat. That is for the growth of the host that favours the solute most, with a chemical potential, counted from the element at 0 K, of −2.35 eV for P, in equilibrium with elemental Ru and solid Sr₃P₂ from the Materials Project. The heat would be 0.91 eV on Ru and 1.16 eV on Sr, in the growth that favours each. So those differences needn't be site preferences. The Al prefers the site of P to that of Ru by 2.90 eV where the host is grown poorest in P, the site of Ru to that of P by 0.10 eV where it is poorest in Ru, and the site of P to that of Sr by 0.48 eV where it is poorest in Sr. At saturation the heat on P is 0.56 eV, with chemical potentials, counted from the elements at 0 K, of −1.42 eV for Al and −2.35 eV for P, in equilibrium with elemental Ru, solid RuAl from the Materials Project and solid Sr₃P₂ from the Materials Project. The higher the heat at saturation, the less dissolves.", "With the Al on P, relaxing moves the nearest atoms: 4 Ru by 0.01 Å outwards. The Al ends 0.26 Å off the site, and as nearest neighbours has 4 Ru at 2.45 Å and 1 P at 2.92 Å. By the cell's stress and the host's bulk modulus, each atom of Al would swell the crystal by 3.0 Å³, or 16% of a mean atom's volume. This state has no moments, and no run started with one on the solute.", "On Ru the Al would change the volume by +0.2 Å³, has next to no moment, and has 4 P at 2.39 Å and 4 Ru at 2.82 Å. On Sr it would change the volume by −0.8 Å³, ends 1.13 Å off the site, has a moment of 0.24 μB, and has 4 Ru at 2.63 Å and 5 P at 2.87 to 2.97 Å.", "No site between the atoms was calculated. Each cell was relaxed again after the Al had been pushed 0.3 Å off its place, so that no symmetry could hold it. That lowered the cell's energy by 0.60 eV for the lone Al on Sr, and the results above are for that form. A lower form may still have been missed. Zero-point motion and the entropy of vibrations are left out."]}, "run_times": {"this_property": ["Choice of a supercell: 3 s on 16 vCPUs (AMD EPYC).", "r²SCAN single point, 3 runs (5 atoms, 1,500 k-points): 13 to 15 s each on 4 vCPUs (AMD EPYC), summing to 43 s.", "r²SCAN single point, 8 runs (60 atoms): from 30 s (16 k-points, spin-polarised) to 9.4 min (5×5×5 k-mesh, spin-polarised) on 16 vCPUs (AMD EPYC), summing to 17 min.", "r²SCAN relaxation in a fixed cell, 11 runs (60 atoms, 16 k-points): from 20 s (4 steps) to 2.7 min (spin-polarised, 5 steps) on 16 vCPUs, summing to 10 min.", "Together these used 7.4 vCPU-hours.", "Its runs, timed or not, include those on the perfect crystal, but not any shared ones behind its elements' energies and its competing phases."]}}